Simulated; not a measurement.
{"material": "Si₀.₈₄₃₇₅Ge₀.₀₉₃₇₅Sn₀.₀₆₂₅/Si on Si₀.₇₅Ge₀.₂₅(110)", "family": "junctions of silicon, germanium and tin", "design": {"substrate": "Si0.75Ge0.25", "face": "110", "first": "Si0.84375Ge0.09375Sn0.0625", "second": "Si"}, "junction": "Si₀.₈₄₃₇₅Ge₀.₀₉₃₇₅Sn₀.₀₆₂₅/Si on Si₀.₇₅Ge₀.₂₅(110)", "substrate": "Si0.75Ge0.25", "face": "110", "method": "VASP. Each layer is strained to the substrate's lattice and relaxed in r²SCAN+rVV10. Its band edges are HSE06's, plus the shift that spin–orbit coupling gives the valence edge in r²SCAN. A superlattice of the two, relaxed in r²SCAN, lines them up. An alloy's conduction edge is the centre of its lowest unfolded valley. Its valence edge comes from the centre of its cell's three top levels, split again by the standard three-band formula, with its parents' calculated splitting under this strain and the cell's own strength of spin–orbit coupling.", "check_against_measurements": {"summary": "Against 19 measured junctions on (001), the barrier for holes missed by 0.10 eV on average, which passed narrowly. Most were measured by only one laboratory each, 17 have pure silicon as one side, and only three differ in tin, by up to 10%. The four barriers for electrons all join silicon to alloys with at most 35% germanium, so those in germanium-rich or tin alloys are unchecked, as are junctions of germanium with its tin alloys, the (110) face and the gaps.", "properties": {"barrier for holes": {"bar": "met", "least_change_taken_as_resolved": "0.2 eV"}, "barrier for electrons": {"bar": "missed, with only four measured junctions against the six needed, though those were 0.05 eV off on average", "least_change_taken_as_resolved": "0.2 eV"}}}, "limits": "The atoms are at rest and the interfaces abrupt. Each layer is taken as coherent and uniform, whether or not it could be grown so. This method's gaps are mostly too small, by up to about 0.3 eV in cubic III–V compounds, 0.5 in cubic II–VI ones and 0.9 in ZnO, so it can close a narrow gap that is really open. Against the centre of the top levels in cells of 256 atoms, in r²SCAN without spin–orbit coupling, an alloy's valence edge was mostly within 0.04 eV, but up to 0.12 too low in alloys of very unlike anions, whose highest, partly localised level lay up to 0.18 above it. The small cell also mixes the valleys, so the conduction edge can lie 0.3 eV above the cell's lowest level, and is then uncertain by about 0.1.", "definition": "A barrier is the step in energy that a carrier meets in passing from the first layer into the second, as the mean of the superlattice's two interfaces. For electrons it is the second layer's conduction edge less the first's, and for holes the first layer's valence edge less the second's.", "barriers_eV": {"HSE06": {"electrons": -0.052, "holes": 0.192}, "HSE06 with spin–orbit coupling": {"electrons": -0.052, "holes": 0.228}}, "alignment_as_calculated": "of type II, with electrons in the second layer and holes in the first, whose edges lie 0.82 eV apart, though its smaller barrier is near enough to zero for the method's error to change the type", "first_layer": {"material": "Si0.84375Ge0.09375Sn0.0625", "cell": "one special quasirandom structure of 32 atoms", "unstrained_a_by_Vegards_law_A": 5.521, "mean_strain_in_plane_percent": -0.63, "strain_along_growth_axis_percent": 0.19, "mean_tensile_stress_in_plane_GPa": -1.2, "mean_bond_lengths_A": {"Ge–Sn": 2.565, "Si–Ge": 2.394, "Si–Si": 2.356, "Si–Sn": 2.519}, "band_gap_eV": {"HSE06": 0.916, "HSE06 with spin–orbit coupling": 0.876}, "HSE06_valleys_above_conduction_edge_eV": {"Δ": [0.08, 0.08, 0.0], "X": [0.18, 0.15, 0.08], "L": [0.94, 0.98, 0.87, 0.85], "Γ": [1.95]}, "splitting_of_top_two_valence_bands_from_its_parents_under_this_strain_eV": 0.047, "small_cells_own_highest_level_above_the_valence_edge_eV": 0.009, "structure_before_relaxing": {"cell_A": [[7.758, 0.0, 0.0], [0.0, 10.972, 0.0], [0.0, 0.0, 7.838]], "symbols": ["Si", "Si", "Si", "Si", "Ge", "Si", "Si", "Si", "Si", "Si", "Si", "Si", "Sn", "Ge", "Si", "Si", "Si", "Si", "Si", "Si", "Ge", "Si", "Si", "Si", "Si", "Si", "Sn", "Si", "Si", "Si", "Si", "Si"], "positions_A": [[0.0, 0.0, 0.98], [0.0, 1.372, 2.939], [1.94, 2.743, 2.939], [1.94, 4.114, 0.98], [0.0, 0.0, 4.899], [0.0, 1.372, 6.858], [1.94, 2.743, 6.858], [1.94, 4.114, 4.899], [0.0, 5.486, 0.98], [0.0, 6.858, 2.939], [1.94, 8.229, 2.939], [1.94, 9.6, 0.98], [0.0, 5.486, 4.899], [0.0, 6.858, 6.858], [1.94, 8.229, 6.858], [1.94, 9.6, 4.899], [3.879, 0.0, 0.98], [3.879, 1.372, 2.939], [5.819, 2.743, 2.939], [5.819, 4.114, 0.98], [3.879, 0.0, 4.899], [3.879, 1.372, 6.858], [5.819, 2.743, 6.858], [5.819, 4.114, 4.899], [3.879, 5.486, 0.98], [3.879, 6.858, 2.939], [5.819, 8.229, 2.939], [5.819, 9.6, 0.98], [3.879, 5.486, 4.899], [3.879, 6.858, 6.858], [5.819, 8.229, 6.858], [5.819, 9.6, 4.899]]}, "structure_after_relaxing": {"cell_A": [[7.758, 0.0, 0.0], [0.0, 10.972, 0.0], [0.0, 0.0, 7.823]], "symbols": ["Si", "Si", "Si", "Si", "Ge", "Si", "Si", "Si", "Si", "Si", "Si", "Si", "Sn", "Ge", "Si", "Si", "Si", "Si", "Si", "Si", "Ge", "Si", "Si", "Si", "Si", "Si", "Sn", "Si", "Si", "Si", "Si", "Si"], "positions_A": [[0.021, 0.034, 0.96], [-0.002, 1.387, 2.911], [1.96, 2.721, 2.907], [1.946, 4.09, 0.959], [0.02, 0.029, 4.91], [0.018, 1.415, 6.87], [1.957, 2.728, 6.868], [2.054, 3.979, 4.902], [0.021, 5.445, 0.974], [0.124, 6.85, 2.806], [1.97, 8.245, 2.905], [1.966, 9.629, 0.976], [0.014, 5.448, 4.887], [-0.003, 6.955, 6.962], [1.98, 8.269, 6.868], [1.945, 9.562, 4.887], [3.862, 0.037, 0.964], [3.879, 1.363, 2.891], [5.796, 2.724, 2.91], [5.813, 4.119, 0.982], [3.86, 0.035, 4.906], [3.86, 1.389, 6.891], [5.799, 2.731, 6.871], [5.699, 4.009, 4.887], [3.86, 5.461, 0.962], [3.767, 6.743, 2.933], [5.799, 8.246, 2.909], [5.8, 9.731, 0.868], [3.856, 5.452, 4.911], [3.873, 6.849, 6.853], [5.772, 8.275, 6.874], [5.815, 9.659, 5.0]]}}, "second_layer": {"material": "Si", "cell": "four atoms", "unstrained_a_by_Vegards_law_A": 5.432, "mean_strain_in_plane_percent": 0.99, "strain_along_growth_axis_percent": -0.47, "mean_tensile_stress_in_plane_GPa": 2.2, "mean_bond_lengths_A": {"Si–Si": 2.364}, "band_gap_eV": {"HSE06": 1.056, "HSE06 with spin–orbit coupling": 1.052}, "HSE06_valleys_above_conduction_edge_eV": {"Δ": [-0.0, -0.0, 0.05], "X": [0.15, 0.15, 0.1], "L": [0.95, 0.95, 1.1, 1.1], "Γ": [2.07]}, "r2SCAN_splitting_of_top_two_valence_bands_eV": 0.118, "structure_before_relaxing": {"cell_A": [[3.879, 0.0, 0.0], [0.0, 5.486, 0.0], [0.0, 0.0, 3.818]], "symbols": ["Si", "Si", "Si", "Si"], "positions_A": [[0.0, 0.0, 0.955], [0.0, 1.372, 2.864], [1.94, 2.743, 2.864], [1.94, 4.114, 0.955]]}, "structure_after_relaxing": {"cell_A": [[3.879, 0.0, 0.0], [0.0, 5.486, 0.0], [0.0, 0.0, 3.823]], "symbols": ["Si", "Si", "Si", "Si"], "positions_A": [[0.0, -0.005, 0.956], [-0.0, 1.376, 2.867], [1.94, 2.738, 2.867], [1.94, 4.119, 0.956]]}}, "superlattice_before_relaxing": {"cell_A": [[7.758, 0.0, 0.0], [0.0, 10.972, 0.0], [0.0, 0.0, 30.938]], "symbols": ["Si", "Si", "Si", "Si", "Ge", "Si", "Si", "Si", "Si", "Si", "Si", "Si", "Sn", "Ge", "Si", "Si", "Si", "Si", "Si", "Si", "Ge", "Si", "Si", "Si", "Si", "Si", "Sn", "Si", "Si", "Si", "Si", "Si", "Si", "Si", "Si", "Si", "Ge", "Si", "Si", "Si", "Si", "Si", "Si", "Si", "Sn", "Ge", "Si", "Si", "Si", "Si", "Si", "Si", "Ge", "Si", "Si", "Si", "Si", "Si", "Sn", "Si", "Si", "Si", "Si", "Si", "Si", "Si", "Si", "Si", "Si", "Si", "Si", "Si", "Si", "Si", "Si", "Si", "Si", "Si", "Si", "Si", "Si", "Si", "Si", "Si", "Si", "Si", "Si", "Si", "Si", "Si", "Si", "Si", "Si", "Si", "Si", "Si", "Si", "Si", "Si", "Si", "Si", "Si", "Si", "Si", "Si", "Si", "Si", "Si", "Si", "Si", "Si", "Si", "Si", "Si", "Si", "Si", "Si", "Si", "Si", "Si", "Si", "Si", "Si", "Si", "Si", "Si", "Si", "Si"], "positions_A": [[0.021, 0.034, 0.96], [7.757, 1.387, 2.911], [1.96, 2.721, 2.907], [1.946, 4.09, 0.959], [0.02, 0.029, 4.91], [0.018, 1.415, 6.87], [1.957, 2.728, 6.868], [2.054, 3.979, 4.902], [0.021, 5.445, 0.974], [0.124, 6.85, 2.806], [1.97, 8.245, 2.905], [1.966, 9.629, 0.976], [0.014, 5.448, 4.887], [7.755, 6.955, 6.962], [1.98, 8.269, 6.868], [1.945, 9.562, 4.887], [3.862, 0.037, 0.964], [3.879, 1.363, 2.891], [5.796, 2.724, 2.91], [5.813, 4.119, 0.982], [3.86, 0.035, 4.906], [3.86, 1.389, 6.891], [5.799, 2.731, 6.871], [5.699, 4.009, 4.887], [3.86, 5.461, 0.962], [3.767, 6.743, 2.933], [5.799, 8.246, 2.909], [5.8, 9.731, 0.868], [3.856, 5.452, 4.911], [3.873, 6.849, 6.853], [5.772, 8.275, 6.874], [5.815, 9.659, 5.0], [0.021, 0.034, 8.783], [7.757, 1.387, 10.734], [1.96, 2.721, 10.729], [1.946, 4.09, 8.781], [0.02, 0.029, 12.733], [0.018, 1.415, 14.693], [1.957, 2.728, 14.691], [2.054, 3.979, 12.725], [0.021, 5.445, 8.797], [0.124, 6.85, 10.629], [1.97, 8.245, 10.728], [1.966, 9.629, 8.799], [0.014, 5.448, 12.709], [7.755, 6.955, 14.785], [1.98, 8.269, 14.691], [1.945, 9.562, 12.71], [3.862, 0.037, 8.787], [3.879, 1.363, 10.714], [5.796, 2.724, 10.732], [5.813, 4.119, 8.805], [3.86, 0.035, 12.729], [3.86, 1.389, 14.713], [5.799, 2.731, 14.694], [5.699, 4.009, 12.71], [3.86, 5.461, 8.785], [3.767, 6.743, 10.756], [5.799, 8.246, 10.731], [5.8, 9.731, 8.691], [3.856, 5.452, 12.733], [3.873, 6.849, 14.676], [5.772, 8.275, 14.697], [5.815, 9.659, 12.823], [0.0, 10.967, 16.601], [0.0, 1.376, 18.513], [1.94, 2.738, 18.513], [1.94, 4.119, 16.601], [0.0, 10.967, 20.424], [0.0, 1.376, 22.336], [1.94, 2.738, 22.336], [1.94, 4.119, 20.424], [0.0, 10.967, 24.247], [0.0, 1.376, 26.159], [1.94, 2.738, 26.159], [1.94, 4.119, 24.247], [0.0, 10.967, 28.07], [0.0, 1.376, 29.982], [1.94, 2.738, 29.982], [1.94, 4.119, 28.07], [0.0, 5.481, 16.601], [0.0, 6.862, 18.513], [1.94, 8.224, 18.513], [1.94, 9.605, 16.601], [0.0, 5.481, 20.424], [0.0, 6.862, 22.336], [1.94, 8.224, 22.336], [1.94, 9.605, 20.424], [0.0, 5.481, 24.247], [0.0, 6.862, 26.159], [1.94, 8.224, 26.159], [1.94, 9.605, 24.247], [0.0, 5.481, 28.07], [0.0, 6.862, 29.982], [1.94, 8.224, 29.982], [1.94, 9.605, 28.07], [3.879, 10.967, 16.601], [3.879, 1.376, 18.513], [5.819, 2.738, 18.513], [5.819, 4.119, 16.601], [3.879, 10.967, 20.424], [3.879, 1.376, 22.336], [5.819, 2.738, 22.336], [5.819, 4.119, 20.424], [3.879, 10.967, 24.247], [3.879, 1.376, 26.159], [5.819, 2.738, 26.159], [5.819, 4.119, 24.247], [3.879, 10.967, 28.07], [3.879, 1.376, 29.982], [5.819, 2.738, 29.982], [5.819, 4.119, 28.07], [3.879, 5.481, 16.601], [3.879, 6.862, 18.513], [5.819, 8.224, 18.513], [5.819, 9.605, 16.601], [3.879, 5.481, 20.424], [3.879, 6.862, 22.336], [5.819, 8.224, 22.336], [5.819, 9.605, 20.424], [3.879, 5.481, 24.247], [3.879, 6.862, 26.159], [5.819, 8.224, 26.159], [5.819, 9.605, 24.247], [3.879, 5.481, 28.07], [3.879, 6.862, 29.982], [5.819, 8.224, 29.982], [5.819, 9.605, 28.07]]}, "superlattice_after_relaxing": {"cell_A": [[7.758, 0.0, 0.0], [0.0, 10.972, 0.0], [0.0, 0.0, 30.938]], "symbols": ["Si", "Si", "Si", "Si", "Ge", "Si", "Si", "Si", "Si", "Si", "Si", "Si", "Sn", "Ge", "Si", "Si", "Si", "Si", "Si", "Si", "Ge", "Si", "Si", "Si", "Si", "Si", "Sn", "Si", "Si", "Si", "Si", "Si", "Si", "Si", "Si", "Si", "Ge", "Si", "Si", "Si", "Si", "Si", "Si", "Si", "Sn", "Ge", "Si", "Si", "Si", "Si", "Si", "Si", "Ge", "Si", "Si", "Si", "Si", "Si", "Sn", "Si", "Si", "Si", "Si", "Si", "Si", "Si", "Si", "Si", "Si", "Si", "Si", "Si", "Si", "Si", "Si", "Si", "Si", "Si", "Si", "Si", "Si", "Si", "Si", "Si", "Si", "Si", "Si", "Si", "Si", "Si", "Si", "Si", "Si", "Si", "Si", "Si", "Si", "Si", "Si", "Si", "Si", "Si", "Si", "Si", "Si", "Si", "Si", "Si", "Si", "Si", "Si", "Si", "Si", "Si", "Si", "Si", "Si", "Si", "Si", "Si", "Si", "Si", "Si", "Si", "Si", "Si", "Si", "Si"], "positions_A": [[0.025, 0.031, 0.972], [7.757, 1.38, 2.919], [1.964, 2.706, 2.908], [1.944, 4.071, 0.962], [0.02, 0.019, 4.913], [0.016, 1.405, 6.871], [1.955, 2.72, 6.867], [2.055, 3.97, 4.9], [0.027, 5.447, 0.914], [0.126, 6.852, 2.76], [1.973, 8.242, 2.912], [1.955, 9.613, 0.981], [0.013, 5.442, 4.849], [7.756, 6.94, 6.943], [1.98, 8.258, 6.865], [1.945, 9.554, 4.891], [3.863, 0.03, 0.921], [3.882, 1.34, 2.871], [5.795, 2.713, 2.917], [5.82, 4.115, 1.004], [3.861, 0.027, 4.897], [3.861, 1.381, 6.885], [5.8, 2.724, 6.869], [5.696, 4.0, 4.888], [3.859, 5.447, 0.98], [3.764, 6.734, 2.942], [5.794, 8.244, 2.888], [5.816, 9.718, 0.828], [3.855, 5.445, 4.915], [3.873, 6.841, 6.853], [5.772, 8.264, 6.873], [5.816, 9.647, 4.994], [0.019, 0.022, 8.779], [7.755, 1.38, 10.723], [1.959, 2.711, 10.725], [1.945, 4.083, 8.78], [0.022, 0.029, 12.723], [0.007, 1.4, 14.69], [1.959, 2.718, 14.715], [2.055, 3.951, 12.731], [0.019, 5.439, 8.792], [0.124, 6.836, 10.637], [1.968, 8.236, 10.72], [1.964, 9.619, 8.793], [0.017, 5.431, 12.727], [7.755, 6.958, 14.798], [1.983, 8.268, 14.668], [1.942, 9.557, 12.694], [3.862, 0.025, 8.781], [3.879, 1.355, 10.707], [5.795, 2.717, 10.719], [5.812, 4.112, 8.798], [3.855, 0.034, 12.727], [3.868, 1.36, 14.733], [5.794, 2.72, 14.669], [5.694, 3.999, 12.692], [3.859, 5.454, 8.78], [3.763, 6.734, 10.748], [5.798, 8.236, 10.756], [5.8, 9.713, 8.7], [3.849, 5.437, 12.717], [3.874, 6.846, 14.642], [5.766, 8.271, 14.725], [5.814, 9.663, 12.85], [-0.004, 10.969, 16.588], [-0.0, 1.383, 18.503], [1.936, 2.753, 18.511], [1.942, 4.138, 16.598], [0.0, 10.977, 20.421], [0.001, 1.385, 22.336], [1.94, 2.746, 22.337], [1.937, 4.129, 20.428], [0.001, 10.978, 24.251], [0.002, 1.383, 26.17], [1.941, 2.748, 26.165], [1.94, 4.126, 24.25], [-0.001, 10.968, 28.081], [0.012, 1.392, 29.986], [1.939, 2.748, 29.959], [1.94, 4.145, 28.067], [-0.005, 5.477, 16.66], [-0.002, 6.863, 18.551], [1.936, 8.228, 18.505], [1.952, 9.624, 16.597], [0.0, 5.489, 20.453], [-0.0, 6.874, 22.352], [1.94, 8.234, 22.338], [1.939, 9.612, 20.42], [0.001, 5.488, 24.253], [-0.0, 6.875, 26.152], [1.941, 8.234, 26.167], [1.941, 9.615, 24.253], [-0.002, 5.497, 28.056], [0.004, 6.859, 29.969], [1.939, 8.226, 30.005], [1.942, 9.609, 28.087], [3.88, 10.976, 16.644], [3.877, 1.4, 18.532], [5.819, 2.751, 18.504], [5.812, 4.124, 16.579], [3.878, 10.977, 20.432], [3.878, 1.385, 22.342], [5.818, 2.746, 22.338], [5.82, 4.128, 20.423], [3.879, 10.978, 24.252], [3.88, 1.383, 26.165], [5.819, 2.746, 26.172], [5.819, 4.126, 24.255], [3.884, 10.97, 28.072], [3.873, 1.407, 29.962], [5.825, 2.751, 30.007], [5.822, 4.13, 28.087], [3.88, 5.496, 16.584], [3.879, 6.871, 18.505], [5.82, 8.227, 18.533], [5.803, 9.618, 16.64], [3.878, 5.489, 20.421], [3.879, 6.87, 22.337], [5.818, 8.234, 22.339], [5.818, 9.616, 20.432], [3.879, 5.488, 24.253], [3.882, 6.871, 26.166], [5.819, 8.233, 26.141], [5.818, 9.619, 24.242], [3.884, 5.497, 28.088], [3.88, 6.866, 30.017], [5.824, 8.228, 29.957], [5.82, 9.602, 28.049]]}, "run_times": ["r²SCAN+rVV10 relaxation of a strained layer in VASP, 2 runs (4 to 32 atoms): 63 to 1,381 s each on 16 vCPUs (AMD EPYC).", "r²SCAN and HSE06 levels of a strained layer in VASP, 2 runs (4 to 32 atoms): 29 to 885 s each on 16 vCPUs (AMD EPYC).", "r²SCAN levels of a strained layer, without and with spin–orbit coupling, in VASP, 2 runs (4 to 32 atoms): 26 to 411 s each on 16 vCPUs (AMD EPYC).", "r²SCAN relaxation of the superlattice in VASP (128 atoms): 1,326 s on 60 vCPUs (AMD EPYC)."]}